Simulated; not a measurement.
{"formula": "In3SbO7", "space_group": "Cmcm", "property": "band gap under pressure", "method": {"name": "r²SCAN, from cells of slightly less and more volume with the shape and atoms relaxed, at 0 K", "program": "dft", "known_error": "In our tests of r²SCAN on nine mostly stiff crystals without moments, the gap's dE/d ln V was on average 1.0 eV from the measured one and its dE/dP 7 meV per GPa, though a soft crystal's error per GPa can be many times that."}, "notes": ["The slopes leave out spin–orbit coupling, which can change them.", "The remaining notes are on the crystal's structure and ground state.", "The gap of an oxide of Zn, Cd, In or tetravalent Sn in r²SCAN is often half the real one."], "values": {"gap_slope_with_pressure_meV_per_GPa": 34.5, "gap_slope_with_log_volume_eV": -6.2, "least_direct_gap_slope_with_log_volume_eV": -5.36, "hydrostatic_bulk_modulus_GPa": 180}, "structure": {"cell": {"a": 7.22, "b": 10.211, "c": 7.266}, "sites": [["In", "4a", 0, 0, 0], ["In", "8g", 0.2377, 0.2635, 0.25], ["Sb", "4b", 0, 0.5, 0], ["O", "4c", 0, 0.1399, 0.25], ["O", "4c", 0, 0.4317, 0.25], ["O", "4c", 0, 0.8709, 0.25], ["O", "16h", 0.2011, 0.3724, 0.5285]], "relaxed_in": "r²SCAN", "starting_structure": "a calculated one from the Alexandria database"}, "ground_state": {"method": "r²SCAN", "program": "dft", "energy_above_hull_meV_per_atom": 52, "band_gap_eV": 1.32, "band_gap_with_spin_orbit_eV": 1.33, "magnetic_order": "none"}, "notes_on_the_results": {"notes": ["With 2% less and more volume (steps of 0.02 in ln V), and the shape and atoms relaxed, the pressure changes by +3.78 and −3.42 GPa, which is a bulk modulus of 180 GPa. Each 1% of volume changes a by 0.46%, b by 0.32% and c by 0.22%.", "The r²SCAN gap changes by +124 meV when squeezed and by −124 meV when stretched, so dE/d ln V is −6.20 eV and dE/dP is 34.5 meV per GPa.", "The least direct gap changes by +109 meV when squeezed and by −106 meV when stretched, so its dE/d ln V is −5.36 eV and its dE/dP is 29.8 meV per GPa."]}, "run_times": {"this_property": ["r²SCAN relaxation in a fixed cell, 6 runs (22 atoms, 144 k-points): from 13 s (4 steps) to 53 s (2 steps) on 16 vCPUs, summing to 3.0 min.", "r²SCAN single point with band energies, 3 runs (22 atoms, 48 k-points, bands at 39 k-points): 10 to 28 s each on 16 vCPUs (Intel Xeon), summing to 51 s.", "Together these used 61 vCPU-minutes."]}}